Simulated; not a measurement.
{"material": "A free film of rock salt (Fm-3m) GaN with (100) faces, 12 layers of cations thick, at its crystal's own lattice, bare", "series": ["A free film of a compound in the phase rock salt (Fm-3m) with (100) faces, 12 layers of cations thick, at its crystal's own lattice, bare. What changes is the compound.", "A free film of rock salt (Fm-3m) GaN with (100) faces, at its crystal's own lattice, bare. What changes is the thickness."], "method": "Plane-wave PAW DFT in VASP 6.6.1, with static nuclei and a 600 eV cutoff, on a neutral periodic film of Ga12N12 with 14 Å of vacuum and a dipole correction. It was cut from the crystal's r²SCAN+rVV10 structure (indexed on a cell of 4.218, 4.218 and 4.218 Å at 90.0°, 90.0° and 90.0°), with a face of 2.982 × 2.982 Å at 90.0°. Energies are on a 4×5 k-mesh that is shifted off Γ. Levels are on a 6×6 one with Γ, which can miss a band's edge, and so are HSE06's energies, as differences from r²SCAN+rVV10's. One-shot HSE06 is HSE06's energy and levels on r²SCAN+rVV10's orbitals, without self-consistency. There is no vibrational energy, substrate or electrode. The learned potential PET-MAD, with an electrostatic term of ours, relaxed 114 arrangements of a face on 1 cut between the layers of cations, with the inside held, and then 10 whole films. With its steps, r²SCAN+rVV10 relaxed 1 structure. No larger cell was searched, and no other phase unless the film fell into it. Every atom was free, with no symmetry. The other functionals' values are single points on that structure and on its crystal's. By our own marks, a film keeps its phase if at most a twentieth of its middle layers' bonds break, as few are new, and as vectors they lie within 0.35 Å of the crystal's on average. A bond that moves by over 1.2 Å counts as broken.", "known_errors": ["r²SCAN+rVV10's bare surface energies, as means over Wulff shapes, against 17 measured on oxides, nearly all by calorimetry on powders: 28% off on average (our mark is 25%), and 7 are too large in size; the changes between them are 79% off (mark 50%), and 37 of 49 go the right way. This missed our marks. The measurements disagree too: monoclinic ZrO2 has 3.45 J/m² by its heat of solution (Radha et al., 2009), and 1.93 by that of adsorbing water (Drazin and Castro, 2015).", "r²SCAN+rVV10's shifts of the outer atoms, against 18 from diffraction on TiO2, Al2O3, MgO and ZnO: 64% off on average (our mark is 40%), and 12 are too large in size; 16 of 18 have the right sign. This missed our marks.", "The crystals' ionisation energies in HSE06, one-shot or self-consistent, against 9 from photoemission on oxides and GaN: 7% off on average (our mark is 10%), and 3 are too large in size; the changes between them are 71% off (mark 50%), and 24 of 27 go the right way. This missed our marks.", "A search with twice the effort, from another seed, found a lower form, by over 0.02 J/m², in 0 of 40 bare films that keep their phase. The largest gain was 0.00 J/m², or 0% of their mean surface energy.", "The records give the forms so found, but a film with no such start may have missed as much.", "In PBEsol, Quantum ESPRESSO's energies for each area differ from VASP's by 1.1% on average, in 82 of our bare films.", "On average over the 22 of our bare GaN films that had both, one-shot HSE06 differs from self-consistent HSE06 by 0.2% in the energy for each area, +0.15 eV (+2.4%) in the ionisation energy and -0.00 eV (-0.1%) in the gap."], "thickness_at_the_crystal's_density_nm": 2.53, "r²SCAN+rVV10_phase": "Of the 36 bonds that its middle has as cut, it has broken 0, and it has made 0 new. As vectors they lie 0.00 Å from the crystal's. The coordination there is 6.0. So it keeps its phase.", "energies": {"about": "The film's energy over that of its crystal, for the area of its two faces, so it's their mean.", "surface_energy_J_per_m2": {"r²SCAN+rVV10": 1.402, "r²SCAN": 1.093, "PBEsol": 1.047, "LDA": 1.248, "one-shot HSE06": 1.024, "spread_as_percent_of_the_main_value": 27}, "the_compound's_usual_phase": "wurtzite (P6₃mc)", "the_film's_energy_over_that_phase's_crystal_meV_per_cation": {"r²SCAN+rVV10": 997.5, "r²SCAN": 1030.6, "PBEsol": 970.1, "LDA": 988.0, "one-shot HSE06": 1066.5}, "its_own_crystal's_part_of_that_meV_per_cation": {"r²SCAN+rVV10": 867.8, "r²SCAN": 929.5, "PBEsol": 873.2, "LDA": 872.5, "one-shot HSE06": 971.7}}, "r²SCAN+rVV10_stress": {"about": "The film's stress beyond its crystal's, as the mean of its two faces. It's positive where a face would shrink, and x is along the cell's first axis.", "surface_stress_N_per_m": {"xx": 4.07, "yy": 4.06, "xy": 0.0}}, "levels_eV": {"the_top's_vacuum_over_the_bottom's": {"r²SCAN+rVV10": 0.0, "r²SCAN": 0.0, "PBEsol": 0.0, "LDA": 0.0}, "about_the_edges": "Against the vacuum beside each face. The film's own edges are its last filled and first empty levels, wherever in the film they lie. The crystal's edges are those of the bulk, placed by the mean potential at the middle layers' cations, so they leave out surface states and confinement.", "the_film's_own_edges": {"r²SCAN+rVV10": {"top": {"ionisation_energy": 4.82, "electron_affinity": 4.24}, "bottom": {"ionisation_energy": 4.82, "electron_affinity": 4.25}, "gap": 0.58}, "one-shot HSE06": {"top": {"ionisation_energy": 5.28, "electron_affinity": 4.01}, "bottom": {"ionisation_energy": 5.28, "electron_affinity": 4.01}, "gap": 1.27}}, "the_crystal's_edges": {"r²SCAN+rVV10": {"top": {"ionisation_energy": 4.88, "electron_affinity": 3.77}, "bottom": {"ionisation_energy": 4.88, "electron_affinity": 3.77}, "gap": 1.11}, "one-shot HSE06": {"top": {"ionisation_energy": 5.35, "electron_affinity": 3.55}, "bottom": {"ionisation_energy": 5.35, "electron_affinity": 3.55}, "gap": 1.8}}}, "r²SCAN+rVV10_structure": {"about": "Coordinations are Hoppe's effective ones, with their weighted bond lengths. An anion's charge is Bader's, with its hydrogens'. A face's anions are those down to 1.2 Å under its outer layer of cations.", "space_group_within_0.05_A": "P4/nmm", "its_cut_leaves_two_like_faces": true, "the_crystal": {"coordination": 6.0, "bond_A": 2.109, "bader_charge_e": 1.73, "anions": ["1 N on 6 cations at 2.11 Å, -1.73 e"]}, "layers_of_cations_from_the_top": {"coordination": [5.0, 6.0, 6.0, 6.0, 6.0, 6.0, 6.0, 6.0, 6.0, 6.0, 6.0, 5.0], "bond_A": [2.1, 2.11, 2.107, 2.108, 2.108, 2.108, 2.108, 2.108, 2.108, 2.107, 2.11, 2.1], "bader_charge_e": [1.67, 1.71, 1.74, 1.73, 1.74, 1.74, 1.74, 1.74, 1.73, 1.74, 1.71, 1.67]}, "spacings_between_them_A": [2.054, 2.117, 2.105, 2.106, 2.107, 2.106, 2.107, 2.106, 2.105, 2.117, 2.054], "their_changes_from_the_crystal's_percent": [-2.6, 0.4, -0.2, -0.1, -0.1, -0.1, -0.1, -0.1, -0.2, 0.4, -2.6], "each_face's_anions_and_any_foreign_ones_inside": {"top": ["1 N on 5 cations at 2.11 Å, -1.65 e"], "bottom": ["1 N on 5 cations at 2.11 Å, -1.65 e"]}, "cell_A": [[2.982, 0.0, 0.0], [0.0, 2.982, 0.0], [0.0, 0.0, 37.2]], "fractional_positions": {"N": "0.4993 0.4981 0.8117; 0.9993 0.9982 0.7547; 0.4993 0.4984 0.6982; 0.9993 0.9985 0.6416; 0.4991 0.4987 0.5849; 0.9989 0.9988 0.5283; 0.4986 0.4989 0.4717; 0.9983 0.9990 0.4151; 0.4981 0.4990 0.3584; 0.9979 0.9991 0.3018; 0.4978 0.4991 0.2453; 0.9978 0.9991 0.1883", "Ga": "0.9994 0.9981 0.8103; 0.4995 0.4982 0.7550; 0.9995 0.9984 0.6981; 0.4994 0.4985 0.6416; 0.9992 0.9987 0.5849; 0.4989 0.4988 0.5283; 0.9986 0.9989 0.4717; 0.4982 0.4990 0.4151; 0.9980 0.9991 0.3584; 0.4978 0.4991 0.3019; 0.9976 0.9991 0.2450; 0.4976 0.4990 0.1897"}}, "run_times": ["a crystal's r²SCAN+rVV10 relaxation in VASP, with steps from PET-MAD, 2 runs (2 to 4 atoms): 236 to 391 s each on 8 vCPUs (AMD EPYC).", "a search of the faces with the learned potential PET-MAD, 2 runs (24 atoms): 59 to 82 s each on 16 vCPUs (Intel Xeon).", "a film's r²SCAN+rVV10 relaxation in VASP, with steps from PET-MAD (24 atoms): 727 s on 16 vCPUs (AMD EPYC).", "a film's single points in VASP, in r²SCAN+rVV10, r²SCAN, PBEsol and the LDA, with Bader's charges by critic2 (24 atoms): 863 s on 16 vCPUs (AMD EPYC).", "a film's one-shot HSE06 single point in VASP, after one in r²SCAN+rVV10 (24 atoms): 2,214 s on 16 vCPUs (AMD EPYC).", "a crystal's single points in VASP, in r²SCAN+rVV10, r²SCAN, PBEsol and the LDA, with Bader's charges by critic2, 3 runs (2 to 4 atoms): 108 to 286 s each on 8 vCPUs (AMD EPYC).", "a crystal's one-shot HSE06 single point in VASP, after one in r²SCAN+rVV10, 3 runs (2 to 4 atoms): 308 to 348 s each on 8 vCPUs (AMD EPYC)."]}